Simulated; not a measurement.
{"title": "Sb(CH₃)₃(g) → Sb(CH₃)₂* + CH₃*, at two bonded surface atoms (bare Ga and bare Sb) on GaSb(110)", "sort": "dissociative adsorption", "process": "epitaxy on GaSb from the vapour, or its doping, pretreatment or contamination", "equation": "Sb(CH₃)₃(g) → Sb(CH₃)₂* + CH₃*", "surface": "GaSb(110): unreconstructed, and the face of cleavage rather than the usual one of growth. It is clean. The site is two bonded surface atoms (Ga and Sb), which are bare. In the equation, * marks a group on the surface.", "molecules": ["trimethylantimony"], "series": [{"series": "dissociative adsorption, as the reaction changes (crystal: GaSb; face: (110); cover of the other sites: none; at two bonded surface atoms (bare Ga and bare Sb))", "what_changes": "the reaction", "here": "Sb(CH₃)₃(g) → Sb(CH₃)₂* + CH₃*"}, {"series": "dissociative adsorption, as the crystal changes (reaction: Sb(CH₃)₃(g) → Sb(CH₃)₂* + CH₃*; face: (110); cover of the other sites: none; site: two bonded surface atoms)", "what_changes": "the crystal", "here": "GaSb, at two bonded surface atoms (bare Ga and bare Sb)"}], "method": {"slab": "The slab has 5 atomic layers, and was built at the bulk's r²SCAN+rVV10 lattice constants. Its lowest layer is held, as is the underside's ending of H. The top's reconstruction and cover were chosen, and weren't tested against others. For this record DFT relaxed all but the 24 held atoms of the slab's 72 (Ga₃₀Sb₃₀H₁₂), in a periodic cell of 12.95 by 12.21 Å at 90° (1.58 nm²) that is 27.5 Å high.", "dft": "Plane-wave PAW DFT in our DFT code, with a cutoff of 510 eV (around which the plane waves fade out), a 2×2 mesh of k-points shifted from Γ by 0.5 and 0.5 of a step, Gaussian smearing of 0.02 eV and a dipole correction. Each gas is one molecule in a box, at the same cutoff. Structures were converged on r²SCAN+rVV10's own forces, to 0.03 eV/Å unless a doubt says otherwise, by our optimiser, in which a learned potential only chooses the next point. Each energy is then a single point with a search for lower electronic states, magnetic ones included. The values in HSE06-D3(BJ), rev-vdW-DF2 and RPBE are such single points on r²SCAN+rVV10's structures, and not those methods' own minima or saddles. RPBE has no dispersion term, so can put a state that dispersion binds, as it does a large adsorbed molecule, far too high.", "search": "Paths were searched with the potential PET-MAD (PET-MAD-S 1.6, learned from r²SCAN without spin), with D3(BJ) added. From 2 choices of reacting atoms it relaxed 104 poses with the bonds half made, tried to climb from 17 of them to saddles, and drove the bonds from 10 other starts, and found 16 paths, repeats included. The choices were of these sorts: Sb(CH₃)₂ goes to the Ga atom and CH₃ to the Sb atom; Sb(CH₃)₂ goes to the Sb atom and CH₃ to the Ga atom. 3 of the lowest paths were then tried in DFT. The record gives one that runs downhill from the gas if there is one, and otherwise the lowest, preferring those without side reactions. Each saddle has a negative curvature in DFT, and was followed down on both sides. A lower path, or another reaction altogether, may exist. Any barrier between the gas and the path's start wasn't searched for in DFT.", "zero_point_terms": "They are harmonic, from the vibrations of 19 atoms at and around the reacting bonds, with all the others held. Each is for r²SCAN+rVV10's own states, and needn't suit a method whose value is between others.", "warnings": "The optimiser's points go through the program's interface for dynamics, which can warn of a trajectory's energy whenever the search jumps to an unrelated structure. A real change of electronic state at a given structure shows against its single point, and is then listed as a doubt."}, "known_errors": ["This sort of step missed our check against measurements. Against 3 measured activation energies of hydrides' and HCl's sticking on Si(001) and Ge(001), with zero-point terms added and the lowest of our mechanisms for each, r²SCAN+rVV10 was off by 0.33 eV on average (98% of their mean size), and too low in each. On the same structures the error was 0.26 eV (77%) in HSE06-D3(BJ), 0.21 eV (62%) in rev-vdW-DF2, 0.19 eV (57%) in RPBE. An apparent activation energy of sticking is only a rough measure of the saddle's energy from the gas.", "In 94 random steps of this kind, a second search with two to four times the tries found a path more than 0.1 eV lower, or one with no barrier, in 6, where barriers averaged 1.0 eV. Six slower ones hadn't ended, and neither search can find a mechanism that wasn't among its routes.", "On our structures, mostly of non-metals, VASP's single points repeated 133 of r²SCAN+rVV10's barriers to 0.008 eV on average (1% of their mean size), and 159 reaction energies to 0.012 eV (1%). A finer k-mesh moved such values by under 0.01 eV on average (under 1%), and by 0.17 eV at most.", "Energies are electronic ones, extrapolated to no smearing, with no zero-point, thermal or entropy terms and no spin–orbit coupling. They hold for this slab and coverage, and the slab's size wasn't varied for this case."], "doubts": ["Some of these results are doubtful; see the notes after them."], "reacting_bonds": {"site_and_mechanism": "Sb(CH₃)₂ goes to the Sb atom and CH₃ to the Ga atom", "bonds_to_form": ["Sb73–Sb4", "C74–Ga8"], "bonds_to_break": ["Sb73–C74"]}, "outcome": "One saddle was found on the path.", "values": [{"quantity": "barrier", "definition": "The energy of the saddle less that of the adsorbed complex. The path itself starts 0.73 eV above the latter, and no barrier between those two was calculated.", "eV": {"r²SCAN+rVV10": 1.9, "HSE06-D3(BJ)": 2.04, "rev-vdW-DF2": 1.73, "RPBE": 1.78}, "agreement": "The slab's 3 methods with dispersion span 0.31 eV, or 16% of r²SCAN+rVV10's value.", "zero_point_term_to_add_eV": {"r²SCAN+rVV10": -0.07}}, {"quantity": "saddle's energy from the gas", "definition": "The energy of the saddle less that of the reactants apart. It's negative where the saddle lies below the gas's level.", "eV": {"r²SCAN+rVV10": 0.82, "HSE06-D3(BJ)": 0.66, "rev-vdW-DF2": 0.88, "RPBE": 1.67}, "agreement": "The slab's 3 methods with dispersion agree on the sign, and span 0.22 eV, or 27% of r²SCAN+rVV10's value. RPBE, without dispersion, has the same sign as r²SCAN+rVV10.", "zero_point_term_to_add_eV": {"r²SCAN+rVV10": -0.01}}, {"quantity": "reverse barrier", "definition": "The energy of the saddle less that of the path's end.", "eV": {"r²SCAN+rVV10": 2.17, "HSE06-D3(BJ)": 2.38, "rev-vdW-DF2": 2.01, "RPBE": 1.93}, "agreement": "The slab's 3 methods with dispersion span 0.37 eV, or 17% of r²SCAN+rVV10's value.", "zero_point_term_to_add_eV": {"r²SCAN+rVV10": -0.03}}, {"quantity": "adsorption energy", "definition": "The energy of the adsorbed complex less that of the reactants apart. It's negative where the gas binds, before it reacts. Only places near the reacting sites were searched.", "eV": {"r²SCAN+rVV10": -1.08, "HSE06-D3(BJ)": -1.37, "rev-vdW-DF2": -0.85, "RPBE": -0.11}, "agreement": "The slab's 3 methods with dispersion agree on the sign, and span 0.52 eV, or 48% of r²SCAN+rVV10's value. RPBE, without dispersion, has the same sign as r²SCAN+rVV10.", "zero_point_term_to_add_eV": {"r²SCAN+rVV10": 0.06}}, {"quantity": "reaction energy", "definition": "The energy of the path's end less that of the reactants apart. It's negative where the step releases energy. The product is the minimum in which this path ends, and may not be the lowest.", "eV": {"r²SCAN+rVV10": -1.35, "HSE06-D3(BJ)": -1.72, "rev-vdW-DF2": -1.13, "RPBE": -0.26}, "agreement": "The slab's 3 methods with dispersion agree on the sign, and span 0.59 eV, or 44% of r²SCAN+rVV10's value. RPBE, without dispersion, has the same sign as r²SCAN+rVV10.", "zero_point_term_to_add_eV": {"r²SCAN+rVV10": 0.02}}], "rate_constants": {"about": "log₁₀ of rates in s⁻¹ over one saddle at one site, by harmonic transition-state theory. Each takes its method's energies, and r²SCAN+rVV10's quantum vibrations of the atoms that the zero-point terms cover, with those under 50 cm⁻¹ raised to that. The spread is that of the methods with dispersion. It isn't the whole error, since tunnelling, other paths, anharmonic motion and the other atoms' entropy are left out. None is given where a barrier is too low for the theory, or from a molecule that the method binds by under 3kT. They haven't been checked against measurements, and aren't rates of growth or etching.", "tables": [{"of": "From the gas over the saddle. It's for a free site and an ideal gas at 1 Torr, and holds while adsorbed molecules mostly desorb again. None is given where they would mostly fill the site.", "rates": [{"celsius": 400, "log10_per_second": {"r²SCAN+rVV10": -5.5, "HSE06-D3(BJ)": -4.3, "rev-vdW-DF2": -5.9, "RPBE": -11.9}, "spread_in_decades": 1.6}, {"celsius": 550, "log10_per_second": {"r²SCAN+rVV10": -4.2, "HSE06-D3(BJ)": -3.3, "rev-vdW-DF2": -4.6, "RPBE": -9.4}, "spread_in_decades": 1.3}, {"celsius": 700, "log10_per_second": {"r²SCAN+rVV10": -3.3, "HSE06-D3(BJ)": -2.5, "rev-vdW-DF2": -3.6, "RPBE": -7.7}, "spread_in_decades": 1.1}]}, {"of": "From the adsorbed complex over the saddle. The molecule can desorb instead, so this doesn't rank gases by how readily they react.", "rates": [{"celsius": 400, "log10_per_second": {"r²SCAN+rVV10": -0.6, "HSE06-D3(BJ)": -1.7, "rev-vdW-DF2": 0.7, "RPBE": null}, "spread_in_decades": 2.4}, {"celsius": 550, "log10_per_second": {"r²SCAN+rVV10": 1.9, "HSE06-D3(BJ)": 1.1, "rev-vdW-DF2": 3.0, "RPBE": null}, "spread_in_decades": 1.9}, {"celsius": 700, "log10_per_second": {"r²SCAN+rVV10": 3.7, "HSE06-D3(BJ)": 3.0, "rev-vdW-DF2": 4.6, "RPBE": null}, "spread_in_decades": 1.6}]}, {"of": "Backwards from the path's end over the saddle.", "rates": [{"celsius": 400, "log10_per_second": {"r²SCAN+rVV10": -3.2, "HSE06-D3(BJ)": -4.8, "rev-vdW-DF2": -2.0, "RPBE": -1.4}, "spread_in_decades": 2.8}, {"celsius": 550, "log10_per_second": {"r²SCAN+rVV10": -0.2, "HSE06-D3(BJ)": -1.5, "rev-vdW-DF2": 0.7, "RPBE": 1.2}, "spread_in_decades": 2.2}, {"celsius": 700, "log10_per_second": {"r²SCAN+rVV10": 1.8, "HSE06-D3(BJ)": 0.7, "rev-vdW-DF2": 2.6, "RPBE": 3.0}, "spread_in_decades": 1.9}]}]}, "states": {"about": "All of these are r²SCAN+rVV10's, unless a key names another method. An atom's number is its place in the cell, and a bonded neighbour is any atom within about 1.3 times the sum of the covalent radii, which at a saddle can be a mere contact. Energies count from the surface before the step, with any arriving gas far away. An imaginary wavenumber is from DFT's curvature along a direction that the optimiser's model gave, so its size is a lower limit. A slab's gap and edges are those of the whole thin slab at its k-points, surface states and underside included, so they aren't the material's own. Those points omit Γ, so they can overstate even the slab's gap, and serve only to compare states. Where a molecule has no bound empty level, its LUMO is a state of its box. The dipole is the whole cell's, and is positive where its positive end is on top.", "in_order": [{"state": "the surface before the step", "is": "a minimum", "bonded_neighbours_Å": {"Sb4": "Ga7 2.63, Ga8 2.63, Ga16 2.67", "Ga8": "Sb20 2.61, Sb5 2.63, Sb4 2.63"}, "bader_charges_e": {"Sb4": -0.29, "Ga8": 0.33}, "gap_eV": {"r²SCAN+rVV10": 1.35, "HSE06-D3(BJ)": 1.69}, "band_edges_from_the_vacuum_eV": {"r²SCAN+rVV10": {"highest_filled": -5.06, "lowest_empty": -3.72}, "HSE06-D3(BJ)": {"highest_filled": -5.2, "lowest_empty": -3.51}}, "dipole_e_Å": 0.03}, {"state": "the arriving gas", "is": "a molecule of SbC₃H₉", "lengths_Å": {"Sb73–C74": 2.16}, "bonded_neighbours_Å": {"Sb73": "C82 2.16, C78 2.16, C74 2.16", "C74": "H77 1.09, H75 1.09, H76 1.09, Sb73 2.16"}, "bader_charges_e": {"Sb73": 1.08, "C74": -0.37}, "homo_lumo_gap_eV": {"r²SCAN+rVV10": 5.38, "HSE06-D3(BJ)": 5.57}}, {"state": "the adsorbed complex", "is": "a minimum off the path, the lowest that was found with the gas whole, which may lie at another site", "energy_eV": -1.08, "lengths_Å": {"Sb73–C74": 2.15, "Sb73–Ga8": 2.77, "Sb73–Sb4": 3.83}, "bonded_neighbours_Å": {"Sb4": "Ga7 2.62, Ga16 2.64, Ga8 2.67", "Ga8": "Sb20 2.62, Sb5 2.66, Sb4 2.67, Sb73 2.77", "Sb73": "C82 2.14, C74 2.15, C78 2.15, Ga8 2.77", "C74": "H77 1.09, H75 1.09, H76 1.09, Sb73 2.15"}, "bader_charges_e": {"Sb4": -0.34, "Ga8": 0.33, "Sb73": 1.12, "C74": -0.39, "sum over the atoms from the gas": 0.2}, "gap_eV": {"r²SCAN+rVV10": 1.37, "HSE06-D3(BJ)": 1.72}, "dipole_e_Å": 0.6, "other_bonds_since_the_reactants": "Ga8–Sb73 formed"}, {"state": "the path's start", "is": "a minimum", "energy_eV": -0.36, "lengths_Å": {"Sb73–Sb4": 4.15, "C74–Ga8": 3.22, "Sb73–C74": 2.17}}, {"state": "the saddle", "is": "a saddle", "energy_eV": 0.82, "lengths_Å": {"Sb73–Sb4": 3.36, "C74–Ga8": 2.08, "Sb73–C74": 2.99}, "angles_deg": {"C74–Sb73–Sb4": 79, "Sb73–C74–Ga8": 68}, "imaginary_wavenumber_per_cm": 100, "bonded_neighbours_Å": {"Sb4": "Ga7 2.60, Ga16 2.64, Ga8 2.75, Sb73 3.36", "Ga8": "C74 2.08, Sb20 2.69, Sb5 2.71, Sb4 2.75, Sb73 2.94", "Sb73": "C82 2.16, C78 2.17, Ga8 2.94, Sb4 3.36, Sb5 3.46", "C74": "H77 1.09, H76 1.09, H75 1.09, Ga8 2.08"}, "bader_charges_e": {"Sb4": -0.38, "Ga8": 0.48, "Sb73": 1.06, "C74": -0.42, "sum over the atoms from the gas": 0.01}, "gap_eV": {"r²SCAN+rVV10": 0.5, "HSE06-D3(BJ)": 0.78}, "dipole_e_Å": 0.62, "other_bonds_since_the_reactants": "Sb5–Sb73 formed"}, {"state": "the path's end", "is": "a minimum", "energy_eV": -1.35, "lengths_Å": {"Sb73–Sb4": 2.87, "C74–Ga8": 1.97, "Sb73–C74": 5.75}, "bonded_neighbours_Å": {"Sb4": "Ga7 2.63, Ga16 2.66, Ga8 2.86, Sb73 2.87", "Ga8": "C74 1.97, Sb5 2.64, Sb20 2.69, Sb4 2.86", "Sb73": "C82 2.16, C78 2.16, Sb4 2.87, Ga1 3.01", "C74": "H76 1.09, H77 1.09, H75 1.09, Ga8 1.97"}, "bader_charges_e": {"Sb4": -0.32, "Ga8": 0.68, "Sb73": 0.75, "C74": -0.39, "sum over the atoms from the gas": -0.24}, "gap_eV": {"r²SCAN+rVV10": 1.32, "HSE06-D3(BJ)": 1.66}, "dipole_e_Å": 0.44, "other_bonds_since_the_reactants": "Ga1–Sb73 formed"}]}, "structures": {"about": "Positions in Å of the reacting groups and the atoms that hold them, with the vacuum along +z. The slab is periodic in its plane, so two bonded atoms may be printed a cell apart. The minima and saddles are r²SCAN+rVV10's.", "the path's start": "Ga1 -0.01 -0.53 15.52; Sb4 2.15 4.25 16.29; Sb5 6.48 4.25 16.29; Ga7 0.00 5.56 15.53; Ga8 4.31 5.55 15.56; Ga16 2.15 3.00 13.93; Sb20 4.31 7.55 13.86; Sb73 4.33 5.75 19.49; C74 4.24 7.46 18.15; H75 5.11 7.48 17.49; H76 3.32 7.43 17.56; H77 4.23 8.37 18.74; C78 5.94 6.60 20.65; H79 5.69 7.62 20.92; H80 6.10 6.01 21.56; H81 6.86 6.60 20.06; C82 2.76 6.50 20.76; H83 1.80 6.39 20.26; H84 2.73 5.93 21.69; H85 2.93 7.55 20.98", "the saddle": "Ga1 -0.01 -0.50 15.50; Sb4 2.11 4.26 16.21; Sb5 6.53 4.26 16.24; Ga7 -0.02 5.58 15.50; Ga8 4.34 5.86 16.08; Ga16 2.17 3.02 13.89; Sb20 4.30 7.45 13.92; Sb73 4.23 4.71 18.79; C74 4.31 7.40 17.48; H75 5.01 8.09 17.01; H76 3.30 7.80 17.43; H77 4.61 7.32 18.52; C78 5.80 5.68 19.93; H79 5.44 6.57 20.45; H80 6.15 4.95 20.66; H81 6.63 5.94 19.28; C82 2.63 5.75 19.80; H83 1.67 5.48 19.37; H84 2.66 5.43 20.84; H85 2.77 6.83 19.76", "the path's end": "Ga1 0.15 -0.19 15.75; Sb4 2.09 4.41 15.95; Sb5 6.45 4.20 16.32; Ga7 -0.21 5.59 15.49; Ga8 4.49 5.95 16.19; Ga16 2.14 2.95 13.72; Sb20 4.30 7.44 13.96; Sb73 1.22 2.09 17.40; C74 4.17 7.01 17.82; H75 4.98 7.73 17.94; H76 3.22 7.55 17.77; H77 4.15 6.35 18.69; C78 3.14 1.57 18.24; H79 3.44 2.36 18.93; H80 3.08 0.62 18.75; H81 3.88 1.51 17.44; C82 0.40 2.88 19.24; H83 -0.58 3.30 19.04; H84 0.32 2.06 19.95; H85 1.08 3.64 19.63"}, "notes_on_the_results": {"doubts": ["The path's start lies 0.73 eV above the adsorbed complex. No path up to it was converged, so a higher saddle may lie there. Or a much easier way may start from that complex."]}, "run_times": ["relaxations with the learned potential PET-MAD and D3(BJ) (72 atoms): 19 s on 8 vCPUs (AMD EPYC).", "search for the step's paths with the learned potential PET-MAD and D3(BJ) (85 atoms): 2,438 s on 16 vCPUs (AMD EPYC).", "r²SCAN+rVV10 relaxation in our DFT code, with the learned potential PET-MAD choosing the steps, 3 runs (72 to 85 atoms): 143 to 264 s each on 16 vCPUs (AMD EPYC, Intel Xeon).", "r²SCAN+rVV10 single point in our DFT code, with a search for lower electronic states, 6 runs (72 to 85 atoms): 183 to 472 s each on 16 vCPUs (AMD EPYC, AMD EPYC 9755, Intel Xeon, Intel Xeon Platinum 8488C).", "r²SCAN+rVV10 relaxation of a molecule in our DFT code, with the learned potential PET-MAD choosing the steps (13 atoms): 42 s on 8 vCPUs (AMD EPYC).", "r²SCAN+rVV10 single point of a molecule in our DFT code, with a search for lower electronic states (13 atoms): 45 s on 8 vCPUs (AMD EPYC).", "r²SCAN+rVV10 search for saddles and their ends in our DFT code, with the learned potential PET-MAD choosing the steps (85 atoms): 7,239 s on 16 vCPUs (Intel Xeon).", "rev-vdW-DF2 single point of a molecule in our DFT code, with a search for lower electronic states (13 atoms): 38 s on 8 vCPUs (Intel Xeon).", "RPBE single point of a molecule in our DFT code, with a search for lower electronic states (13 atoms): 15 s on 8 vCPUs (Intel Xeon).", "HSE06-D3(BJ) single point of a molecule in our DFT code, with a search for lower electronic states (13 atoms): 32 s on 8 vCPUs (Intel Xeon).", "rev-vdW-DF2 single point in our DFT code, with a search for lower electronic states (72 atoms): 122 s on 16 vCPUs (Intel Xeon).", "RPBE single point in our DFT code, with a search for lower electronic states (72 atoms): 173 s on 16 vCPUs (AMD EPYC 9755).", "HSE06-D3(BJ) single point in our DFT code, with a search for lower electronic states (72 atoms): 30 s on one H100.", "rev-vdW-DF2 single points on 3 structures in our DFT code, with a search for lower electronic states (85 atoms): 467 s on 16 vCPUs (Intel Xeon).", "RPBE single points on 3 structures in our DFT code, with a search for lower electronic states (85 atoms): 754 s on 16 vCPUs (Intel Xeon).", "HSE06-D3(BJ) single points on 3 structures in our DFT code, with a search for lower electronic states (85 atoms): 83 s on one H100.", "r²SCAN+rVV10 force constants by finite differences in our DFT code, 4 runs (72 to 85 atoms): 545 to 6,386 s each on 16 vCPUs (AMD EPYC, Intel Xeon).", "r²SCAN+rVV10 force constants by finite differences in our DFT code (13 atoms): 447 s on 8 vCPUs (AMD EPYC 9755)."]}